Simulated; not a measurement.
{"formula": "YPdZnGa2", "space_group": "I-4m2", "property": "electric field gradients and quadrupole couplings", "method": {"name": "r²SCAN", "program": "our DFT code", "known_error": "In our tests on 74 crystals, 83 quadrupole couplings of various elements lay typically 10% from the measured ones, and within 25% four times in five, though small ones can be far off."}, "notes": ["The gradients are for atoms at rest. Vzz is the tensor's principal value of largest size. A coupling is the size of eQVzz/h, for the isotope's tabulated quadrupole moment Q (Stone, IAEA, INDC(NDS)-0833, 2021).", "The gradient at Pd is what is left of large parts that cancel. In our repeats of gradients over 0.3 × 10²¹ V/m² that passed our other checks, our DFT code's and VASP's sizes differed by over a quarter at 3 of 36 sites of Pd and 12 of 55 of Pt."], "caution": "Some of these results are doubtful; see the notes after them.", "values": {"sites": {"Y": {"Vzz_1e21_V_per_m2": 1.95, "asymmetry": 0.0}, "Pd": {"Vzz_1e21_V_per_m2": -1.63, "asymmetry": 0.0, "isotope": "105Pd", "quadrupole_coupling_size_MHz": 26.0, "highest_NQR_line_MHz": 7.79}, "Zn": {"Vzz_1e21_V_per_m2": -0.24, "asymmetry": 0.0, "isotope": "67Zn", "quadrupole_coupling_size_MHz": 0.694, "highest_NQR_line_MHz": 0.208}, "Ga": {"Vzz_1e21_V_per_m2": -2.28, "asymmetry": 0.8, "Vzz_axis": "at right angles to c", "isotope": "69Ga", "quadrupole_coupling_size_MHz": 9.43, "highest_NQR_line_MHz": 5.2}}}, "structure": {"cell": {"a": 4.149, "c": 10.506}, "sites": [["Y", "2a", 0, 0, 0], ["Pd", "2c", 0, 0.5, 0.25], ["Zn", "2d", 0, 0.5, 0.75], ["Ga", "4e", 0, 0, 0.3842]], "relaxed_in": "r²SCAN", "starting_structure": "a calculated one from the Alexandria database"}, "ground_state": {"method": "r²SCAN", "program": "our DFT code", "energy_above_hull_meV_per_atom": 36, "magnetic_order": "none"}, "notes_on_the_results": {"notes": ["By Löwdin's projections, Ga's p orbital along the axis of Vzz holds 0.92 electrons, and the two across it 0.92 each on average. These counts move charge from anions to cations, so they compare only between sites with like neighbours, and to about 0.03 electron. In our tests an imbalance of under 0.2 electron followed the gradient poorly.", "At Y, Pd and Zn, a coarser mesh of k-points may change the gradient by up to a quarter, or by 0.04 × 10²¹ V/m² where it is small.", "Where the asymmetry is near 1, Vzz's sign and axis say little."]}, "run_times": {"this_property": ["Our DFT code, r²SCAN single point with electric field gradients, 2 runs (5 atoms): 21 s (2,025 k-points) and 49 s (4,608 k-points) on 4 vCPUs (AMD EPYC).", "Our DFT code, r²SCAN single point (5 atoms, 972 k-points): 19 s on 4 vCPUs (AMD EPYC).", "Together these used 5.9 vCPU-minutes."]}}